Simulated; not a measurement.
{"formula": "V2Ru3Ir3", "space_group": "P-6m2", "property": "Bader charges", "method": {"name": "r²SCAN, with Bader's analysis of the density", "program": "our DFT code", "known_error": "In our tests on over 100 crystals, our DFT code's and VASP's mean charges of an element differed by 0.01 e in the median, and by about 0.3 e at most, in perchlorates, where our DFT code's match a calculation with all the electrons."}, "notes": ["A Bader charge is not an oxidation state: in a salt it's usually smaller, and in an alloy it also counts how the atoms share the space.", "Our own script averages the atoms' charges, and gives any maximum of the density on a bond between two like atoms of a non-metal or metalloid to those atoms.", "Electrons between the atoms, as in an electride, count as an atom's unless the density has a maximum there.", "The values leave out spin–orbit coupling."], "caution": "The crystal's structure or ground state is in some doubt; see the notes after the results.", "structure": {"cell": {"a": 5.413, "c": 4.287}, "sites": [["V", "1a", 0, 0, 0], ["V", "1d", "1/3", "2/3", 0.5], ["Ru", "3j", 0.4972, 0.5028, 0], ["Ir", "3k", 0.8346, 0.1654, 0.5]], "relaxed_in": "r²SCAN", "starting_structure": "a calculated one from the Open Quantum Materials Database"}, "values": {"mean_charges_e": {"V": 1.27, "Ru": -0.2, "Ir": -0.65}, "mean_basin_volumes_Å3": {"V": 8.7, "Ru": 14.3, "Ir": 16.1}}, "ground_state": {"method": "r²SCAN", "program": "our DFT code", "energy_above_hull_meV_per_atom": 20, "magnetic_order": "none"}, "notes_on_the_results": {"notes": ["The remaining notes are on the crystal's structure and ground state.", "Another structure of this formula, one from OQMD in space group Pm, lies 17 meV per atom below the crystal."]}, "run_times": {"this_property": ["Our DFT code, r²SCAN single point with Bader charges (8 atoms, 972 k-points): 55 s on 4 vCPUs (Intel Xeon)."]}}